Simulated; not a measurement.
{"formula": "InPuSn2Br8", "space_group": "P2/m", "property": "band gap", "method": {"name": "HSE06, without phonons or spin–orbit coupling", "program": "dft", "known_error": "We have no test on such magnets, and in our tests on four magnetic dioxides of actinides HSE06 missed the measured gap by 0.3 eV on average."}, "notes": ["The least direct gap is taken within one spin.", "Spin–orbit coupling, which is left out, splits a partly filled f shell, and may change this gap markedly.", "Coordinates of k are in the reciprocal axes of the conventional cell.", "The remaining notes are on the crystal's structure and ground state.", "A partly filled 5f shell has several states in r²SCAN, and a calculation can end in one that is up to 0.1 eV per atom above the lowest, with another gap and another ranking of the magnetic orders.", "r²SCAN puts the filled 5f levels of plutonium too high and the empty ones too low, so the real gap may be much wider than r²SCAN's, as it was by 1.5 to 2 eV in our tests of three dioxides.", "r²SCAN+rVV10 can choose the wrong magnetic order, or give one to a crystal that really has none."], "caution": "The crystal's structure or ground state is in some doubt; see the notes after the results.", "structure": {"cell": {"a": 6.81, "b": 8.877, "c": 7.09, "beta": 90.82}, "sites": [["In", "1a", 0, 0, 0], ["Pu", "1b", 0, 0.5, 0], ["Sn", "2l", 0.5, 0.2462, 0.5], ["Br", "2m", 0.2617, 0, 0.6278], ["Br", "2n", 0.2301, 0.5, 0.6627], ["Br", "4o", 0.2607, 0.2728, 0.1479]], "relaxed_in": "r²SCAN+rVV10", "starting_structure": "a calculated one from the Alexandria database"}, "values": {"band_gap_eV": 2.05, "gap_type": "indirect, but nearly direct", "valence_top_at": "zone-boundary point k = (0, 0.5, 0)", "conduction_bottom_at": "zone-boundary point k = (0.5, 0.5, −0.5)", "least_direct_gap_eV": 2.07, "least_direct_gap_at": "zone-boundary point k = (0, 0.5, 0)", "band_gap_with_spin_orbit_eV": null}, "ground_state": {"method": "r²SCAN+rVV10", "program": "dft", "energy_above_hull_meV_per_atom": 73, "band_gap_eV": 0.8, "band_gap_with_spin_orbit_eV": 0.84, "magnetic_order": "ferromagnetic", "kind_of_order_is_decided_in_this_method": false}, "notes_on_the_results": {"notes": ["Both edges belong to the majority spin.", "HSE06 with spin–orbit coupling isn't set up here for magnets. The change that the coupling makes in r²SCAN+rVV10 would leave a gap of 2.09 eV, but what it does to this partly filled shell there needn't hold in HSE06.", "The remaining notes are on the crystal's structure and ground state.", "The ground state's moments on plutonium are the spins alone, without the orbital moments that spin–orbit coupling brings. The real moments on plutonium, and their order, may be quite different, or they may vanish.", "The magnetic order is undecided, since the lowest states are too close to rank with confidence."]}, "run_times": {"this_property": ["HSE06 single point with band energies (12 atoms, 3×3×3 k-mesh, bands at 8 k-points, spin-polarised): 12 min on 16 vCPUs (Intel Xeon).", "HSE06 single point with band energies (12 atoms, 3×3×3 k-mesh, bands at 8 k-points, spin-polarised): 7.6 min on 32 vCPUs (Intel Xeon).", "PBEsol+U single point, 2 runs (12 atoms, 8 k-points, spin-polarised): 36 to 53 s each on 4 vCPUs (Intel Xeon).", "PBEsol+U search for the lowest filling of the orbitals (12 atoms, 8 k-points, spin-polarised, light settings): 4.2 min on 4 vCPUs (Intel Xeon).", "Together these used 7.7 vCPU-hours."]}}